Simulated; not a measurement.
{"formula": "Sr3GaN3", "space_group": "R3m", "property": "electric field gradients and quadrupole couplings", "method": {"name": "r²SCAN", "program": "dft", "known_error": "In our tests on 74 crystals, 83 quadrupole couplings of various elements lay typically 10% from the measured ones, and within 25% four times in five, though small ones can be far off."}, "notes": ["The gradients are for atoms at rest. Vzz is the tensor's principal value of largest size. A coupling is the size of eQVzz/h, for the isotope's tabulated quadrupole moment Q (Stone, IAEA, INDC(NDS)-0833, 2021).", "The remaining notes are on the crystal's structure and ground state.", "The gap in r²SCAN is typically 20 to 30% too narrow, by our tests."], "caution": "Some of these results are doubtful; see the notes after them.", "values": {"sites": {"Sr": {"Vzz_1e21_V_per_m2": -12.0, "asymmetry": 0.82, "isotope": "87Sr", "quadrupole_coupling_size_MHz": 88.6, "highest_NQR_line_MHz": 13.9}, "Ga": {"Vzz_1e21_V_per_m2": 20.7, "asymmetry": 0.0, "Vzz_axis": "along c", "isotope": "69Ga", "quadrupole_coupling_size_MHz": 85.4, "highest_NQR_line_MHz": 42.7}, "N": {"Vzz_1e21_V_per_m2": 3.21, "asymmetry": 0.33, "isotope": "14N", "quadrupole_coupling_size_MHz": 1.59, "highest_NQR_line_MHz": 1.32}}}, "structure": {"cell": {"a": 10.943, "c": 4.022}, "sites": [["Sr", "9b", 0.1518, 0.8482, 0], ["Ga", "3a", 0, 0, 0.8005], ["N", "9b", 0.2331, 0.7669, 0.5151]], "relaxed_in": "r²SCAN", "starting_structure": "a calculated one from the Alexandria database"}, "ground_state": {"method": "r²SCAN", "program": "dft", "energy_above_hull_meV_per_atom": 112, "magnetic_order": "none"}, "notes_on_the_results": {"notes": ["By Löwdin's projections, Ga's p orbital along the axis of Vzz holds 0.47 electrons, and the two across it 0.56 each on average. These counts move charge from anions to cations, so they compare only between sites with like neighbours, and to about 0.03 electron. In our tests an imbalance of under 0.2 electron followed the gradient poorly.", "Where the asymmetry is near 1, Vzz's sign and axis say little.", "The remaining notes are on the crystal's structure and ground state.", "The crystal lies 112 meV per atom above another structure of this formula, a measured one (COD 4313275) in space group P6_3/m."]}, "run_times": {"this_property": ["r²SCAN single point with electric field gradients (7 atoms, 320 k-points): 24 s on 4 vCPUs (Intel Xeon).", "r²SCAN single point (7 atoms, 320 k-points): 28 s on 4 vCPUs (Intel Xeon).", "Together these used 3.5 vCPU-minutes."]}}